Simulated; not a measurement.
{"formula": "YScIrAg", "space_group": "F-43m", "property": "orbital make-up of the electronic states", "method": {"name": "r²SCAN, with Löwdin's projections of the states", "program": "our DFT code", "known_error": "In our tests on 61 crystals, our DFT code and VASP agreed within 0.05 eV on a centre and 1 point on a share nine times in ten, but another choice of orbitals often changes a share by 10 to 60% of itself, and typically moves a centre by 0.1 eV, or by 0.3 for an early metal's d and 0.7 for a metal's p."}, "notes": ["Our DFT code projects the states on free atoms' orbitals, made orthogonal by Löwdin's method, and our own script averages over energy, so counts and shares are approximate.", "A shell's centre is the mean energy of the middle 80% of its filled states, over all its element's atoms, and its marks are the means around their 10% and 90% points. Its count includes its share of the bonds, so a formally empty shell has one too.", "Energies are from the Fermi level, and states are counted down to −12 eV, or −17 for Y 4d and Sc 3d. A shell may have gaps between its marks, so its centre is a mean and needn't be a level. Weight in a distant band can pull a mark far out, and the centre too.", "Densities of states are of both spins, and are converged to about 5%, except beside narrow peaks and in dips. Those at the Fermi level are averaged over about 0.1 eV, so beside a steep edge they take in its tail.", "The rest of the states lies in shells that aren't named, such as most elements' outer s, or in no orbital, as between the atoms. Most metals' empty p shells aren't projected on, so their neighbours' counts and shares take in part of that weight.", "The d shells of Y and Sc are wide enough to take in part of the neighbours' states, so their weight in the filled states and at the Fermi level can be too high.", "These states are calculated without spin–orbit coupling, which would split Ir 5d."], "values": {"filled_shells": {"Y 4d": {"electrons_per_atom": 2.3, "centre_eV": -2.61, "lower_mark_eV": -5.4, "upper_mark_eV": -0.4}, "Sc 3d": {"electrons_per_atom": 1.8, "centre_eV": -2.18, "lower_mark_eV": -4.9, "upper_mark_eV": -0.3}, "Ir 5d": {"electrons_per_atom": 8.1, "centre_eV": -2.61, "lower_mark_eV": -3.5, "upper_mark_eV": -1.8}, "Ag 4d": {"electrons_per_atom": 9.7, "centre_eV": -5.63, "lower_mark_eV": -5.9, "upper_mark_eV": -4.8}}, "states_at_the_fermi_level_per_eV_per_atom": 0.56, "mean_states_per_eV_per_atom_in_ranges_from_the_fermi_level": {"−1.5 to 0 eV": 0.4, "−0.3 to 0 eV": 0.59, "0 to 0.3 eV": 0.58, "0 to 1.5 eV": 0.79}, "shares_at_the_fermi_level_percent": {"Sc 3d": 27, "Y 4d": 25, "Ir 5d": 17, "Ag 4d": 3, "the rest": 28}, "states_at_the_fermi_level_per_eV_per_atom_of_its_element": {"Y 4d": 0.57, "Sc 3d": 0.6, "Ir 5d": 0.37, "Ag 4d": 0.07}}, "structure": {"cell": {"a": 6.815}, "sites": [["Y", "4a", 0, 0, 0], ["Sc", "4b", 0.5, 0.5, 0.5], ["Ir", "4c", 0.25, 0.25, 0.25], ["Ag", "4d", 0.75, 0.75, 0.75]], "relaxed_in": "r²SCAN", "starting_structure": "a calculated one from the Alexandria database"}, "ground_state": {"method": "r²SCAN", "program": "our DFT code", "energy_above_hull_meV_per_atom": 92, "magnetic_order": "none"}, "notes_on_the_results": {"notes": ["Within 1.5 eV of the Fermi level the density of states, per eV and atom and averaged over about 0.1 eV, is highest (1.21) at the upper end of that range. Within 1.5 eV of the Fermi level it is lowest (0.066) at −1.15 eV."]}, "run_times": {"this_property": ["Our DFT code, r²SCAN single point with density of states (4 atoms, 9×9×9 k-mesh, 17×17×17 k-mesh for the density of states): 18 s on 4 vCPUs (AMD EPYC)."]}}